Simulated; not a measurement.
{"formula": "Ba2Sr3Zn4", "space_group": "P2_1/c", "property": "magnetic ground state among collinear orders", "method": {"name": "r²SCAN", "program": "dft", "known_error": "On metals with no moment on V to Ni or in an f shell in our tests, it told rightly whether a magnet has a net moment or is an antiferromagnet in 4 of 7, gave moments to 7 of 18 that have no magnetic order, and made weak magnets' moments several times too large. Its competing phases and elements may have used any of our builds. Put on one zero, their energies agreed within 0.13 meV per atom in nine of ten, but about one magnetic run in fifty ended in another state."}, "caution": "Some of these results are doubtful; see the notes after them.", "structure": {"cell": {"a": 9.196, "b": 8.565, "c": 8.539, "beta": 102.88}, "sites": [["Ba", "4e", 0.299, 0.1793, 0.3881], ["Sr", "2a", 0, 0, 0], ["Sr", "4e", 0.2671, 0.6815, 0.2438], ["Zn", "4e", 0.005, 0.603, 0.8998], ["Zn", "4e", 0.4095, 0.5188, 0.5876]], "relaxed_in": "r²SCAN", "starting_structure": "a calculated one from the Alexandria database"}, "values": {"magnetic_order": "ferromagnetic", "kind_of_order_is_decided_in_this_method": false, "net_moment_μB_per_formula_unit": 0.28, "magnetisation_T": 0.01, "spin_polarisation_at_fermi_level_percent": -2, "list_of_orders": [{"order": "parallel spins", "energy_meV_per_magnetic_atom": 0}, {"order": "no moments", "energy_meV_per_magnetic_atom": 6.8}]}, "ground_state": {"method": "r²SCAN", "program": "dft", "energy_above_hull_meV_per_atom": null}, "notes_on_the_results": {"notes": ["By their coarse meshes of k-points, the list's energies can be several meV off.", "The polarisation is averaged over about 0.1 eV, and is negative since it favours the minority spin.", "The magnetic order is undecided, since no order with opposed spins was tried. The values are for parallel spins. The moment lies between the atoms. DFT often gives a metal weak moments that the real one lacks, so this one's may not be real.", "This is the lowest state found from two collinear starts. The list's distances and energies, per magnetic atom, are from rougher runs with fewer k-points, on the structure relaxed from parallel spins. With the two compared states relaxed and with the full k-points, the best other state lies 3.8 meV per magnetic atom higher. Most of the moment lies outside the spheres of the atoms that count as magnetic, so these energies aren't couplings between those atoms' spins. The atoms that count as magnetic here are half of the Zn."]}}